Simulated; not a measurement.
{"formula": "LaGdZn2Sb2O2", "space_group": "P4mm", "property": "effective masses", "method": {"name": "r²SCAN without spin–orbit coupling or phonons, as the bare bands' conductivity masses, averaged over each edge's carriers at 300 K", "program": "The DFT code and BoltzTraP2 26.3.1", "known_error": "We have no test on magnets, whose masses depend strongly on the functional."}, "notes": ["A carrier's mass is the harmonic mean over directions.", "The distance to the next band is the least at one k-point, among the states within 0.1 eV of the edge.", "The moments are held in their order, which a real crystal may have lost at 300 K. Another order, even of nearly the same energy, can halve or double a heavy mass.", "The remaining notes are on the crystal's structure and ground state.", "The ground state's two gaps alone don't show whether spin–orbit coupling has inverted the bands.", "With spin–orbit coupling a gap in r²SCAN is usually too narrow, unless the bands are inverted, so it needn't be nearer the real one than the gap without.", "r²SCAN can choose the wrong magnetic order, or give one to a crystal that really has none."], "caution": "Some of these results are doubtful; see the notes after them.", "values": {"electron_mass_mₑ": 0.2, "electron_masses_by_direction_mₑ": {"in the ab plane": 0.14, "along c": 2.1}, "electron_density_of_states_mass_mₑ": 0.32, "effective_density_of_conduction_states_at_300_K_per_cm3": 4.6e+18, "distance_to_the_next_conduction_band_of_its_spin_eV": 0.4, "hole_mass_mₑ": 0.33, "hole_masses_by_direction_mₑ": {"in the ab plane": 0.24, "along c": 1.7}, "hole_density_of_states_mass_mₑ": 2.3, "effective_density_of_valence_states_at_300_K_per_cm3": 8.7e+19, "distance_to_the_next_valence_band_of_its_spin_eV": 0.0}, "structure": {"cell": {"a": 4.163, "c": 9.543}, "sites": [["La", "1a", 0, 0, 0], ["Gd", "1b", 0.5, 0.5, 0.2326], ["Zn", "2c", 0.5, 0, 0.6165], ["Sb", "1a", 0, 0, 0.4352], ["Sb", "1b", 0.5, 0.5, 0.7979], ["O", "2c", 0.5, 0, 0.1254]], "relaxed_in": "r²SCAN", "starting_structure": "a calculated one from the Open Quantum Materials Database"}, "ground_state": {"method": "r²SCAN", "program": "dft", "energy_above_hull_meV_per_atom": 6, "magnetic_order": "antiferromagnetic"}, "notes_on_the_results": {"notes": ["Spin–orbit coupling, which is left out, takes much of r²SCAN's gap, so the real masses may be far from these, and even several times lighter.", "Two bands of one spin meet at the valence top, to within 5 meV.", "The gap of these bands, 0.41 eV, is well under HSE06's, 0.78, so a light band's mass is probably too light.", "The magnetic cell is twice as large as the crystal's primitive cell. That folds the bands, so the next band can be the same one, brought from another wavevector.", "The remaining notes are on the crystal's structure and ground state.", "In r²SCAN, a gap as narrow as this crystal's is often half the real one, or less."]}, "run_times": {"this_property": ["r²SCAN single point with band energies, 6 runs (16 atoms, 128 k-points, spin-polarised): from 21 s (bands at 20 k-points) to 5.4 min (bands at 320 k-points) on 16 vCPUs (Intel Xeon), summing to 16 min.", "r²SCAN single point with band energies (16 atoms, 128 k-points, bands at 1 k-point, spin-polarised): 65 s on 4 vCPUs (Intel Xeon).", "BoltzTraP2, band interpolation and Boltzmann transport (16 atoms, 8 bands, 601 irreducible k-points): 10 s on 4 vCPUs (Intel Xeon).", "Together these used 4.5 vCPU-hours."]}}